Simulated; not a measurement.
{"formula": "Sc8CTe4Se3", "space_group": "R-3m", "property": "orbital make-up of the electronic states", "method": {"name": "r²SCAN, with Löwdin's projections of the states", "program": "our DFT code", "known_error": "In our tests on 61 crystals, our DFT code and VASP agreed within 0.05 eV on a centre and 1 point on a share nine times in ten, but another choice of orbitals often changes a share by 10 to 60% of itself, and typically moves a centre by 0.1 eV, or by 0.3 for an early metal's d and 0.7 for a metal's p."}, "notes": ["Our DFT code projects the states on free atoms' orbitals, made orthogonal by Löwdin's method, and our own script averages over energy, so counts and shares are approximate.", "A shell's centre is the mean energy of the middle 80% of its filled states, over all its element's atoms, and its marks are the means around their 10% and 90% points. Its count includes its share of the bonds, so a formally empty shell has one too.", "Energies are from the Fermi level, and states are counted down to −17 eV. A shell may have gaps between its marks, so its centre is a mean and needn't be a level. Weight in a distant band can pull a mark far out, and the centre too.", "Densities of states are of both spins, and are converged to about 5%, except beside narrow peaks and in dips. Those at the Fermi level are averaged over about 0.1 eV, so beside a steep edge they take in its tail.", "The rest of the states lies in shells that aren't named, such as most elements' outer s, or in no orbital, as between the atoms. Most metals' empty p shells aren't projected on, so their neighbours' counts and shares take in part of that weight.", "The d shell of Sc is wide enough to take in part of the neighbours' states, so its weight in the filled states and at the Fermi level can be too high.", "These states are calculated without spin–orbit coupling, which would split Se 4p and Te 5p."], "structure": {"cell": {"a": 7.82, "c": 19.794}, "sites": [["Sc", "6c", 0, 0, 0.2613], ["Sc", "18h", 0.1453, 0.8547, 0.0652], ["C", "3a", 0, 0, 0], ["Te", "3b", 0, 0, 0.5], ["Te", "9d", 0.5, 0, 0.5], ["Se", "9e", 0.5, 0, 0]], "relaxed_in": "r²SCAN", "starting_structure": "a calculated one from the Alexandria database"}, "values": {"filled_shells": {"Sc 3d": {"electrons_per_atom": 1.9, "centre_eV": -2.91, "lower_mark_eV": null, "upper_mark_eV": -0.3}, "C 2p": {"electrons_per_atom": 3.5, "centre_eV": -2.99, "lower_mark_eV": -3.9, "upper_mark_eV": -2.7}, "Te 5s": {"electrons_per_atom": 1.7, "centre_eV": -12.29, "lower_mark_eV": -13.0, "upper_mark_eV": -10.7}, "Te 5p": {"electrons_per_atom": 4.7, "centre_eV": -3.86, "lower_mark_eV": -5.8, "upper_mark_eV": -2.0}, "Se 4p": {"electrons_per_atom": 4.7, "centre_eV": -5.2, "lower_mark_eV": -6.3, "upper_mark_eV": -3.7}}, "states_at_the_fermi_level_per_eV_per_atom": 0.4, "mean_states_per_eV_per_atom_in_ranges_from_the_fermi_level": {"−1.5 to 0 eV": 0.27, "−0.3 to 0 eV": 0.43, "0 to 0.3 eV": 0.41, "0 to 1.5 eV": 0.95}, "shares_at_the_fermi_level_percent": {"Sc 3d": 88, "Te 5p": 4, "Se 4p": 1, "the rest": 5}, "states_at_the_fermi_level_per_eV_per_atom_of_its_element": {"Sc 3d": 0.7, "C 2p": 0.026, "Te 5s": 0.002, "Te 5p": 0.068, "Se 4p": 0.031}}, "ground_state": {"method": "r²SCAN", "program": "our DFT code", "energy_above_hull_meV_per_atom": 39, "magnetic_order": "none"}, "notes_on_the_results": {"notes": ["Part of Sc 3d lies far down, among the s bands, which pull its lower mark down to −8.0 eV, so that isn't given as a value.", "Within 1.5 eV of the Fermi level the density of states, per eV and atom and averaged over about 0.1 eV, is highest (1.90) at the upper end of that range. Within 1.5 eV of the Fermi level it is lowest (0.10) at −1.25 eV."]}, "run_times": {"this_property": ["Our DFT code, r²SCAN single point with density of states (16 atoms, 6×6×6 k-mesh, 10×10×10 k-mesh for the density of states): 33 s on 16 vCPUs (AMD EPYC)."]}}